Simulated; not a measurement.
{"formula": "Tl2Se3", "space_group": "C2/c", "property": "Seebeck coefficient against doping and temperature", "of": {"carriers": "electrons"}, "method": {"name": "Boltzmann equation at a constant relaxation time, on HSE06's bands with spin–orbit coupling, as our own script fitted them to its levels and r²SCAN's", "program": "The DFT code and BoltzTraP2 26.3.1", "known_error": "In our tests on 16 doped crystals with gaps under 1 eV in r²SCAN, it missed 66 measured coefficients by 20 μV/K in the median, and nine in ten by under 70."}, "notes": ["BoltzTraP2 interpolated the bands from 637 k-points that symmetry leaves distinct, and misses further points near the edges by about 4 meV.", "Each mass is that of one parabolic band with as many electrons and the same conductivity or Seebeck coefficient. Those are of the electrons alone, and count the undoped crystal's own among them.", "The values without an axis are for grains of all orientations side by side. In so low a symmetry the axes are the conductivity's principal ones, which are found anew at each doping and temperature.", "While one sign of carrier conducts, the coefficient depends on how the relaxation time changes with energy, and not on its length. The second set of values has scattering in proportion to the density of states, which in doped crystals missed measurements by more, nearly always falling short, and sometimes had the wrong sign.", "Doping only moves the Fermi level in the static crystal's bands, which is crude at 10²¹ per cm³. Phonon drag and polarons are left out, and whether the crystal can be so doped or so heated isn't calculated.", "The remaining notes are on the crystal's structure and ground state.", "Without spin–orbit coupling, a narrow gap in r²SCAN+rVV10 of a compound of Sb, Te, Hg or Tl can be too wide as well as too narrow."], "caution": "Some of these results are doubtful; see the notes after them.", "values": {"net_doping_per_cm3": [1e+18, 1e+19, 1e+20, 1e+21], "seebeck_coefficient_microvolt_per_K": {"300 K": [-392, -209, -92, -39], "600 K": [-524, -332, -170, -69], "900 K": [-567, -410, -230, -93]}, "seebeck_coefficient_with_scattering_by_density_of_states_microvolt_per_K": {"300 K": [-316, -132, -32, -13], "600 K": [-420, -227, -75, -18], "900 K": [-478, -297, -124, -30]}, "seebeck_coefficient_by_axis_microvolt_per_K": {"best conducting": {"300 K": [-388, -204, -86, -43], "600 K": [-517, -324, -167, -76], "900 K": [-581, -408, -231, -100]}, "second": {"300 K": [-393, -212, -96, -34], "600 K": [-530, -337, -174, -62], "900 K": [-567, -412, -230, -84]}, "third": {"300 K": [-402, -221, -98, -37], "600 K": [-535, -342, -172, -64], "900 K": [-533, -411, -228, -87]}}, "conductivity_over_relaxation_time_1e18_per_ohm_m_s": {"300 K": [0.13, 1.3, 11, 73], "600 K": [0.11, 1.1, 9.8, 69], "900 K": [0.1, 0.94, 8.8, 65]}, "conductivity_over_relaxation_time_by_axis_1e18_per_ohm_m_s": {"best conducting": {"300 K": [0.21, 2.0, 16, 110], "600 K": [0.17, 1.7, 14, 110], "900 K": [0.15, 1.4, 13, 100]}, "second": {"300 K": [0.11, 1.1, 9.9, 70], "600 K": [0.1, 0.99, 9.2, 65], "900 K": [0.097, 0.87, 8.3, 60]}, "third": {"300 K": [0.063, 0.63, 6.3, 40], "600 K": [0.06, 0.6, 5.7, 38], "900 K": [0.06, 0.53, 5.0, 35]}}, "undoped_seebeck_coefficient_microvolt_per_K": {"600 K": -465, "900 K": -358}, "undoped_seebeck_coefficient_with_scattering_by_density_of_states_microvolt_per_K": {"600 K": -749, "900 K": -502}, "undoped_seebeck_coefficient_by_axis_microvolt_per_K": {"best conducting": {"600 K": -626, "900 K": -465}, "second": {"600 K": -572, "900 K": -393}, "third": {"600 K": -53, "900 K": -115}}, "undoped_conductivity_over_relaxation_time_1e18_per_ohm_m_s": {"600 K": 0.00083, "900 K": 0.036}, "undoped_conductivity_over_relaxation_time_by_axis_1e18_per_ohm_m_s": {"best conducting": {"600 K": 0.0011, "900 K": 0.048}, "second": {"600 K": 0.00074, "900 K": 0.033}, "third": {"600 K": 0.00063, "900 K": 0.026}}, "undoped_carriers_of_each_sign_per_cm3": {"600 K": 5700000000000000.0, "900 K": 2.9e+17}, "fermi_level_above_the_conduction_band_bottom_eV": {"300 K": [-0.05, 0.02, 0.14, 0.38], "600 K": [-0.17, -0.04, 0.11, 0.37], "900 K": [-0.32, -0.14, 0.06, 0.35]}, "conductivity_mass_in_electron_masses": {"300 K": [0.22, 0.22, 0.27, 0.39], "600 K": [0.26, 0.26, 0.29, 0.41], "900 K": [0.3, 0.3, 0.32, 0.43]}, "seebeck_mass_in_electron_masses": {"300 K": [0.45, 0.48, 0.7, 1.3], "600 K": [0.64, 0.65, 0.79, 1.2], "900 K": [0.8, 0.81, 0.89, 1.1]}, "highest_power_factor_over_relaxation_time_1e10_W_per_m_K2_s": {"300 K": 12, "600 K": 37, "900 K": 64}, "doping_at_that_power_factor_per_cm3": {"300 K": 7e+20, "600 K": 6e+20, "900 K": 5e+20}, "seebeck_coefficient_at_that_power_factor_microvolt_per_K": {"300 K": -47, "600 K": -92, "900 K": -131}, "with_a_coefficient_of_at_least_100_microvolt_per_K": {"highest_power_factor_over_relaxation_time_1e10_W_per_m_K2_s": {"300 K": 8.7, "600 K": 37}, "doping_at_that_power_factor_per_cm3": {"300 K": 8e+19, "600 K": 4e+20}, "seebeck_coefficient_at_that_power_factor_microvolt_per_K": {"300 K": -100, "600 K": -101}}, "gap_of_these_bands_eV": 0.97}, "structure": {"cell": {"a": 12.503, "b": 6.338, "c": 7.442, "beta": 110.74}, "sites": [["Tl", "8f", 0.1104, 0.1724, 0.4719], ["Se", "4e", 0, 0.644, 0.25], ["Se", "8f", 0.1869, 0.3373, 0.0648]], "relaxed_in": "r²SCAN+rVV10", "starting_structure": "a calculated one from the Materials Project"}, "ground_state": {"method": "r²SCAN+rVV10", "program": "dft", "energy_above_hull_meV_per_atom": 36, "magnetic_order": "none"}, "notes_on_the_results": {"notes": ["The bands are r²SCAN's, corrected by a fit to HSE06's own levels at 49 k-points. Near the edges the fit misses a point that is left out of it by about 11 meV, on average.", "The bands have a gap of 0.97 eV, against a gap of 0.74 eV in r²SCAN with spin–orbit coupling. HSE06 was made self-consistent on a thin k-mesh, which can widen a narrow gap by about 0.05 eV.", "Within 0.3 eV of their bottom, the conduction bands have minima at a point near k = (0.31, 0, 0.17) (2 valleys) and at the zone-boundary point k = (0.5, 0.5, −0.5) (2 valleys, 0.08 eV higher). Here k is in the reciprocal axes of the conventional cell. Near the valence band's top the fit misses one of HSE06's own levels by 34 meV. Valleys with a barrier of under 15 meV between them count as one.", "The undoped crystal's own electrons and holes change the coefficient by 10 μV/K or more up to 10¹⁸ per cm³ at 900 K, and the second set's often at heavier doping and lower temperature too. Those values hang on the gap, and on giving electrons and holes the same relaxation time.", "The undoped values hang on the gap, and the coefficient above all on the assumption that electrons and holes have the same relaxation time. At 600 K they hold only for a perfect crystal, since a real one's defects can outnumber so few carriers. At 300 K the gap is too wide for the sums to give them.", "The highest power factor is sought among the dopings of 10¹⁷ to 10²¹ per cm³ that give the coefficient the carriers' own sign, and leave the Fermi level within 0.5 eV of the gap. At 300 and 600 K its coefficient is under 100 μV/K in size, so the carriers' own conduction of heat would leave a poor thermoelectric.", "The remaining notes are on the crystal's structure and ground state.", "Learned potentials relaxed some other structures of this formula and put them higher, and DFT didn't calculate them, so one may still be lower."]}, "run_times": {"this_property": ["r²SCAN single point, 2 runs (10 atoms): 8 s (36 k-points) and 17 s (135 k-points) on 4 vCPUs (AMD EPYC).", "r²SCAN single point with band energies, 2 runs (10 atoms, 96 k-points): 11 s (bands at 50 k-points) and 13 s (bands at 156 k-points) on 16 vCPUs (AMD EPYC).", "r²SCAN single point with band energies (10 atoms, 96 k-points, bands at 25 k-points): 16 s on 4 vCPUs (AMD EPYC).", "r²SCAN+SOC single point with band energies, 12 runs (10 atoms, 72 k-points): from 14 s (bands at 27 k-points) to 45 s (bands at 83 k-points) on 16 vCPUs, summing to 6.0 min.", "Gaussian-process model of a hybrid's correction to the bands, 4 runs: 2 to 3 s each on 4 vCPUs (AMD EPYC), summing to 11 s.", "HSE06+SOC single point with band energies, 3 runs (10 atoms, 16 k-points, light settings): from 70 s (bands at 12 k-points) to 99 s (bands at 18 k-points) on 16 vCPUs (AMD EPYC), summing to 4.2 min.", "BoltzTraP2, band interpolation and Boltzmann transport (10 atoms, 9 bands, 637 irreducible k-points): 17 s on 4 vCPUs (AMD EPYC).", "BoltzTraP2, band interpolation and search for valleys (10 atoms, 9 bands, 637 irreducible k-points): 14 s on 4 vCPUs (AMD EPYC).", "Together these used 2.9 vCPU-hours."]}}